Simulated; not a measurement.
{"formula": "TaVSe4", "space_group": "C2/m", "property": "electric field gradients and quadrupole couplings", "method": {"name": "r²SCAN+rVV10", "program": "dft", "known_error": "In our tests on 74 crystals, none a known magnet or with a U, 83 quadrupole couplings lay typically 10% from the measured ones, but small ones can be far off, and in four salts with nearly degenerate d orbitals Fe's Mössbauer splittings were mostly 1.6 to 3 times too large."}, "notes": ["The gradients are for atoms at rest. Vzz is the tensor's principal value of largest size. A coupling is the size of eQVzz/h, for the isotope's tabulated quadrupole moment Q (Stone, IAEA, INDC(NDS)-0833, 2021). A site's number counts its element's sites in the structure's order.", "Spin–orbit coupling is left out, which can move the gradients at and beside Ta. In our tests it moved some heavy elements' by next to nothing, and Bi's in Bi₂Se₃ by over half.", "The gradients are those of the magnetic state, whose order, uneven filling of the orbitals or slight distortion can give a site a gradient or an asymmetry that the structure's symmetry forbids. Where it makes a site's atoms differ, the largest is given. An NQR line leaves out the hyperfine field of that order, which would split it.", "The remaining notes are on the crystal's structure and ground state.", "Without a U, r²SCAN+rVV10 can turn an insulating sulfide or selenide with moments into a metal, as r²SCAN did GaV₄S₈ in our tests, though most such metals had no gap in HSE06 either.", "r²SCAN+rVV10 can give a metal moments that are too large, or that the real one lacks, and can choose the wrong order."], "caution": "Some of these results are doubtful; see the notes after them.", "structure": {"cell": {"a": 13.8, "b": 3.474, "c": 6.067, "beta": 115.69}, "sites": [["Ta", "2a", 0, 0, 0], ["V", "2d", 0, 0.5, 0.5], ["Se", "4i", 0.125, 0, 0.4605], ["Se", "4i", 0.3721, 0, 0.0441]], "relaxed_in": "r²SCAN+rVV10", "starting_structure": "a calculated one from the Alexandria database"}, "values": {"sites": {"Ta": {"Vzz_1e21_V_per_m2": -15.7, "asymmetry": 0.32, "isotope": "181Ta", "quadrupole_coupling_size_MHz": 1204, "highest_NQR_line_MHz": 255}, "V": {"Vzz_1e21_V_per_m2": -5.67, "asymmetry": 0.03, "Vzz_axis": "at 66° to its shortest bond (to Se)", "isotope": "51V", "quadrupole_coupling_size_MHz": 7.13, "highest_NQR_line_MHz": 1.53}, "Se1": {"Vzz_1e21_V_per_m2": -7.08, "asymmetry": 0.56}, "Se2": {"Vzz_1e21_V_per_m2": -4.66, "asymmetry": 0.13}}}, "ground_state": {"method": "r²SCAN+rVV10", "program": "dft", "energy_above_hull_meV_per_atom": 2, "magnetic_order": "antiferromagnetic"}, "notes_on_the_results": {"notes": ["By Löwdin's projections, V's d orbitals hold 3.77 electrons, and dxy + dx²−y² − (dxz + dyz)/2 − dz² is −0.31, with z along the axis of Vzz. These counts move charge from anions to cations, so they compare only between sites with like neighbours, and to about 0.03 electron. A positive imbalance makes Vzz more positive, but uneven p orbitals, which aren't counted, often outweigh it.", "At Ta, Se1 and Se2, a coarser mesh of k-points may change the gradient by up to a quarter, or by 0.04 × 10²¹ V/m² where it is small."]}, "run_times": {"this_property": ["r²SCAN+rVV10 single point with electric field gradients, 2 runs (12 atoms, spin-polarised): 48 s (400 k-points) and 86 s (756 k-points) on 16 vCPUs (AMD EPYC).", "r²SCAN+rVV10 single point (12 atoms, 384 k-points, spin-polarised): 71 s on 16 vCPUs (AMD EPYC).", "Together these used 55 vCPU-minutes."]}}